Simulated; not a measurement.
{"series": "Guests making the same hops into vacancies of amorphous Ta₅₀Si₂₀N₃₀, in which only the guest changes", "guest": "Cu", "host": "amorphous Ta₅₀Si₂₀N₃₀", "what": "One Cu atom on a site of Ta, hopping into a vacancy of that site's element beside it. A real glass needn't diffuse by vacancies, which can close up, above all when it's warm.", "method": "Plane-wave PAW DFT in our DFT code, in neutral cells at the host's own lattice, with a Gaussian smearing of 0.1 eV and no vibrational terms. r²SCAN relaxed the atoms to about 0.025 eV/Å, and ran climbing-image elastic bands to 0.06, at the one k-point (¼, ¼, ¼) and without the program's default test that a top has only one unstable direction. Its energies are single points with a search for lower electronic states, on a shifted 2×2×2 mesh, with a smooth cutoff centred on 510 eV, and are extrapolated to no smearing. PBEsol and RPBE have the same structures, scaled to the host's volume in that functional, with no relaxation or search of their own, so a very low barrier can come out negative. They start from r²SCAN's state, or for a foreign guest from V to Ni afresh, with a moment on it.", "search": "The learned potential PET-MAD-S 1.6 tried 24 random vacancies, each with up to three of its nearest like atoms. 23 stayed open at both ends of a hop with a barrier, and each took its easiest such hop. r²SCAN ran 12 of them for the host's own atom, and these are among those that it confirmed. So they aren't a fair sample of all its sites, and probably favour that atom over a guest. A guest starts from that atom's band. The potential also relaxed three bowed paths for it, and r²SCAN ran the lowest that went another way, if that was about as low. Other neighbours' hops, and the vacancy's way back round the guest, weren't tried.", "definitions": "The substitution energy is that of exchanging a host atom for the guest, with both elements as reservoirs. It and the binding count from any lower state to which the host relaxed once its atom was put back (host_settled_by_eV). A vacancy's formation energy is against its own element too. The binding is positive where the guest makes the vacancy cheaper to form. The barrier is the path's top over its start. The activation over the host's own atom is the guest's barrier, less that atom's on the same hop and less the binding. An element's reference is its crystal, relaxed in each functional: face-centred cubic Cu; body-centred cubic Ta. A rate is (kT/h) exp(−barrier/kT), with that prefactor assumed, for a guest that is already at the start. It ignores the hop back, and so is no rate of diffusion. Neighbours lie within 0.45 Å of the sum of the two covalent radii. Charges and volumes are Bader's, and are null where the program warned of unstable basins at or beside the guest, and for Be, whose charges proved erratic. Moments are Hirshfeld's, and in a host that is otherwise no magnet a small one on the cell alone may be an artefact. atoms_near lists those within 3.6 Å of the guest, by their x, y and z from it in Å. band is at the one k-point, and gives each image's distance of the guest from its start in Å, and its energy in eV. Of the other bands, an unfinished one was usually stopped as too high, so its top is no saddle, and one to no well ends under 0.05 eV below its top. band's_warnings are the program's own codes. estimated_change_at_a_relaxed_volume_eV comes from the pressures and the bulk modulus, and isn't included in any value.", "lab_check": "This sort of host hasn't been checked. In metallic glasses, changes between guests in the main method's mean activation over the host's own atom missed those in measured activation energies of diffusion by 105% of their size.", "known_errors": "Sites differ, and one guest's barriers in one host scatter by a median 60% of their mean. A missed path leaves a barrier too high. Twice as many bowed paths from another seed moved 48 barriers by a mean of 0.000 eV (0.0% of their mean size). Going from the one k-point to the mesh moved 1309 barriers of voids and vacancies by a mean of 0.05 eV (5% of their mean size), and a 3×3×3 mesh then moved 16 voids' barriers by a mean of 0.02 eV (1% of their mean size). VASP's r²SCAN, on the same structures, differed from 23 barriers by a mean of 0.005 eV (0.5% of their mean size). The test of a top's order left 13 voids' barriers unchanged, 12 of them in metallic glasses. Three more, in trial cells of nitrides, gave no comparison, as the repeat found a lower start. No larger cell was tried.", "the_host": {"cells": "3 periodic cells with no surface, chosen from four or five for a low energy and no strong Bragg peak, though so small a cell can be partly ordered or demixed. Learned potentials quenched them from the melt (NEP89, under 1 GPa, at about 9, 30 and 100 K/ps), with springs to keep hot anions from pairing. The learned PET-MAD-S 1.6 annealed each briefly and kept whichever of 750 or more local disturbances, swaps of unlike atoms among them, lowered it, and r²SCAN relaxed it to about zero stress. Such a glass can still settle further, and a deposited film can be more porous, less pure or crystalline.", "atoms_in_a_cell": {"N": 33, "Si": 22, "Ta": 55}, "in_r²SCAN_without_spin": {"density_g_cm3": 12.28, "one_cell's_rough_bulk_modulus_GPa": 220, "states_at_the_Fermi_level_per_eV_and_atom": 0.37, "mean_Bader_charges_e": {"N": -1.72, "Si": -0.85, "Ta": 1.37}}}, "over_the_hops": {"on_Ta_sites": {"substitution_energy_eV": {"count": 4, "mean": {"r²SCAN": 1.72, "PBEsol": 1.79, "RPBE": 1.53}, "r²SCAN's_range": [1.54, 1.91], "r²SCAN's_standard_error": 0.1, "methods'_agreement_beyond_0.05_eV": {"on_each_member's_sign": {"agree": 4, "disagree": 0}, "on_each_pair's_order": {"agree": 4, "disagree": 0, "too_close_to_tell": 2}}}, "binding_to_the_vacancy_eV": {"count": 1, "mean": {"r²SCAN": -0.44, "PBEsol": -0.49, "RPBE": -0.38}, "methods'_agreement_beyond_0.05_eV": {"on_each_member's_sign": {"agree": 1, "disagree": 0}}}, "barrier_eV": {"count": 3, "mean": {"r²SCAN": 0.45, "PBEsol": 0.45, "RPBE": 0.39}, "r²SCAN's_range": [0.06, 1.24], "r²SCAN's_standard_error": 0.39, "methods'_agreement_beyond_0.05_eV": {"on_each_member's_sign": {"agree": 1, "disagree": 0, "too_close_to_tell": 2}, "on_each_pair's_order": {"agree": 2, "disagree": 0, "too_close_to_tell": 1}}}, "activation_over_the_host's_own_atom_eV": {"count": 1, "mean": {"r²SCAN": -0.89, "PBEsol": -0.91, "RPBE": -0.9}, "methods'_agreement_beyond_0.05_eV": {"on_each_member's_sign": {"agree": 1, "disagree": 0}}}}}, "hops": [{"hop": 1, "cell": 1, "between_sites_of": "Ta", "no_barrier": "The guest hardly rests at its start, as its path rises by under 0.05 eV, on the band or in the single points.", "no_binding": "The pair falls from its start with hardly any barrier, so that is no resting place.", "substitution_energy_eV": {"r²SCAN": 1.85, "PBEsol": 1.86, "RPBE": 1.68}, "barrier_of_the_host's_own_atom_eV": {"r²SCAN": 1.83, "PBEsol": 1.65, "RPBE": 1.61}, "vacancy's_formation_energy_with_no_guest_eV": {"r²SCAN": 1.97, "PBEsol": 2.22, "RPBE": 1.62}, "in_r²SCAN": {"with_no_vacancy": {"distance_from_the_site_Å": 0.4, "neighbours": {"N": {"count": 1, "shortest_Å": 2.03, "mean_Å": 2.03}, "Si": {"count": 2, "shortest_Å": 2.27, "mean_Å": 2.34}, "Ta": {"count": 5, "shortest_Å": 2.76, "mean_Å": 2.95}}, "charge_e": -0.07, "volume_Å³": 13.3, "moment_μB": 0.0}, "at_the_start": {"neighbours": {"N": {"count": 1, "shortest_Å": 2.02, "mean_Å": 2.02}, "Si": {"count": 2, "shortest_Å": 2.39, "mean_Å": 2.41}, "Ta": {"count": 6, "shortest_Å": 2.94, "mean_Å": 3.16}}, "charge_e": 0.17, "volume_Å³": 14.1, "moment_μB": 0.0, "atoms_near": "N -1.41 0.96 -1.09; Si -1.54 -1.79 0.40; Si -0.26 -0.72 2.30; N 1.54 1.88 0.74; Si 2.74 -1.04 0.08; Ta -2.06 2.03 0.58; Ta 0.87 -2.90 -0.40; Ta 0.23 1.92 2.43; Ta 2.78 1.37 -0.86; Ta -3.11 -0.25 -0.92; Ta -0.61 2.51 -2.13; Si 1.89 -1.97 2.26"}}}, {"hop": 2, "cell": 1, "between_sites_of": "Ta", "no_binding": "The guest's places with and without the vacancy are 1.0 Å apart, so the difference between two sites might count as binding.", "barrier_eV": {"r²SCAN": 0.06, "PBEsol": 0.04, "RPBE": 0.04}, "end_over_start_eV": {"r²SCAN": -0.2, "PBEsol": -0.16, "RPBE": -0.23}, "substitution_energy_eV": {"r²SCAN": 1.91, "PBEsol": 1.95, "RPBE": 1.67}, "barrier_of_the_host's_own_atom_eV": {"r²SCAN": 2.17, "PBEsol": 2.18, "RPBE": 1.96}, "vacancy's_formation_energy_with_no_guest_eV": {"r²SCAN": 1.05, "PBEsol": 1.35, "RPBE": 0.87}, "log10_of_the_hop's_rate_per_s": {"100 °C": {"r²SCAN": 12.0, "PBEsol": 12.3, "RPBE": 12.3, "spread": 0.3}, "400 °C": {"r²SCAN": 12.7, "PBEsol": 12.8, "RPBE": 12.8, "spread": 0.1}}, "in_r²SCAN": {"with_no_vacancy": {"distance_from_the_site_Å": 0.4, "neighbours": {"N": {"count": 1, "shortest_Å": 2.09, "mean_Å": 2.09}, "Si": {"count": 3, "shortest_Å": 2.43, "mean_Å": 2.54}, "Ta": {"count": 7, "shortest_Å": 2.92, "mean_Å": 3.19}}, "charge_e": 0.11, "volume_Å³": 13.4, "moment_μB": 0.0}, "at_the_start": {"neighbours": {"N": {"count": 1, "shortest_Å": 1.99, "mean_Å": 1.99}, "Si": {"count": 3, "shortest_Å": 2.34, "mean_Å": 2.46}, "Ta": {"count": 2, "shortest_Å": 3.01, "mean_Å": 3.02}}, "charge_e": 0.2, "volume_Å³": 15.1, "moment_μB": 0.0, "atoms_near": "N 0.16 1.64 -1.11; Si -1.61 -0.97 1.39; Si -0.09 1.14 2.24; Si -0.55 -2.40 -0.53; Ta -0.68 2.90 0.39; Ta 0.69 0.61 -2.89; N 1.82 -1.54 1.95; N -0.44 -1.09 -3.15; Si -3.05 1.71 -0.12; Ta 2.03 2.63 -1.10; Ta 1.20 -2.30 -2.42"}, "at_the_top": {"neighbours": {"N": {"count": 1, "shortest_Å": 1.97, "mean_Å": 1.97}, "Si": {"count": 3, "shortest_Å": 2.27, "mean_Å": 2.48}, "Ta": {"count": 2, "shortest_Å": 2.86, "mean_Å": 2.98}}, "charge_e": 0.17, "volume_Å³": 15.0, "moment_μB": 0.0, "atoms_near": "N 0.74 1.53 -1.00; Si -1.08 -1.05 1.70; Si 0.06 -2.53 -0.44; Si 0.48 1.01 2.35; Ta -0.10 2.81 0.52; Si -2.43 1.58 -0.02; Ta 1.29 0.50 -2.78; N 0.16 -1.22 -3.03; Ta -2.45 -2.50 0.01; N 2.41 -1.64 2.07"}, "moving_most_across_the_top": "the guest", "at_the_end": {"neighbours": {"Si": {"count": 3, "shortest_Å": 2.2, "mean_Å": 2.28}, "Ta": {"count": 3, "shortest_Å": 2.63, "mean_Å": 2.81}}, "charge_e": -0.31, "volume_Å³": 14.8, "moment_μB": 0.0}, "jump_Å": 2.38, "neighbours_left_behind": 5, "other_atoms_that_moved_over_1_Å": [], "band": [[0.0, 0.0], [0.3, 0.04], [0.6, 0.07], [1.0, 0.03], [1.3, 0.02], [1.9, -0.01], [2.2, -0.13], [2.4, -0.18]], "moved_with_spin": false, "rise_in_the_cell's_pressure_from_start_to_top_GPa": 0.08, "estimated_change_at_a_relaxed_volume_eV": {"barrier": 0.0}}}, {"hop": 3, "cell": 2, "between_sites_of": "Ta", "doubts": ["Some of these results are doubtful; see the notes after them."], "barrier_eV": {"r²SCAN": 0.06, "PBEsol": 0.06, "RPBE": 0.02}, "end_over_start_eV": {"r²SCAN": 0.04, "PBEsol": 0.04, "RPBE": -0.01}, "substitution_energy_eV": {"r²SCAN": 1.57, "PBEsol": 1.68, "RPBE": 1.39}, "binding_to_the_vacancy_eV": {"r²SCAN": -0.44, "PBEsol": -0.49, "RPBE": -0.38}, "activation_over_the_host's_own_atom_eV": {"r²SCAN": -0.89, "PBEsol": -0.91, "RPBE": -0.9}, "barrier_of_the_host's_own_atom_eV": {"r²SCAN": 1.39, "PBEsol": 1.46, "RPBE": 1.3}, "vacancy's_formation_energy_with_no_guest_eV": {"r²SCAN": 1.2, "PBEsol": 1.54, "RPBE": 0.99}, "log10_of_the_hop's_rate_per_s": {"100 °C": {"r²SCAN": 12.1, "PBEsol": 12.1, "RPBE": 12.7, "spread": 0.6}, "400 °C": {"r²SCAN": 12.7, "PBEsol": 12.7, "RPBE": 13.0, "spread": 0.3}}, "in_r²SCAN": {"with_no_vacancy": {"distance_from_the_site_Å": 0.6, "neighbours": {"N": {"count": 1, "shortest_Å": 1.97, "mean_Å": 1.97}, "Si": {"count": 3, "shortest_Å": 2.31, "mean_Å": 2.52}, "Ta": {"count": 6, "shortest_Å": 2.69, "mean_Å": 2.97}}, "charge_e": 0.12, "volume_Å³": 12.2, "moment_μB": 0.0}, "at_the_start": {"neighbours": {"N": {"count": 2, "shortest_Å": 2.07, "mean_Å": 2.14}, "Si": {"count": 3, "shortest_Å": 2.42, "mean_Å": 2.5}, "Ta": {"count": 4, "shortest_Å": 2.91, "mean_Å": 3.24}}, "charge_e": 0.39, "volume_Å³": 13.1, "moment_μB": 0.0, "atoms_near": "N 0.86 -1.77 -0.65; N -0.90 1.72 1.04; Si 0.81 -0.31 2.26; Si -1.66 -0.27 -1.85; Si 0.07 1.28 -2.24; Ta -2.69 0.84 0.70; N 2.81 0.40 -0.78; Ta 2.78 1.15 1.13; Ta -0.44 -2.71 -2.04; Ta 2.64 -1.46 -1.63; N 1.93 2.89 0.30; Ta 0.55 2.94 2.00"}, "at_the_top": {"neighbours": {"N": {"count": 1, "shortest_Å": 1.95, "mean_Å": 1.95}, "Si": {"count": 2, "shortest_Å": 2.34, "mean_Å": 2.47}, "Ta": {"count": 3, "shortest_Å": 2.84, "mean_Å": 3.06}}, "charge_e": 0.26, "volume_Å³": 14.5, "moment_μB": 0.0, "atoms_near": "N 1.28 -0.95 -1.11; Si 1.29 0.62 1.85; Si -1.21 0.60 -2.21; N -0.54 2.69 0.71; Ta -2.24 1.72 0.27; Si 0.54 -1.83 2.22; N -1.58 -2.36 -1.16; Ta -0.03 -1.84 -2.49; Ta 2.05 -2.50 -0.07; N -3.28 -0.28 0.29; Si 0.40 2.32 -2.58; Ta -0.82 1.76 2.99"}, "moving_most_across_the_top": "the guest", "at_the_end": {"neighbours": {"N": {"count": 1, "shortest_Å": 1.99, "mean_Å": 1.99}, "Si": {"count": 2, "shortest_Å": 2.31, "mean_Å": 2.42}, "Ta": {"count": 4, "shortest_Å": 3.01, "mean_Å": 3.17}}, "charge_e": 0.19, "volume_Å³": 14.7, "moment_μB": 0.0}, "jump_Å": 1.51, "neighbours_left_behind": 5, "other_atoms_that_moved_over_1_Å": [], "band": [[0.0, 0.0], [0.2, 0.03], [0.5, 0.08], [0.8, 0.13], [1.1, 0.14], [1.3, 0.14], [1.5, 0.13]], "moved_with_spin": false, "rise_in_the_cell's_pressure_from_start_to_top_GPa": 0.14, "estimated_change_at_a_relaxed_volume_eV": {"barrier": 0.0}}, "notes_on_the_results": {"doubts": ["The end lies under 0.05 eV below the top, on the band or in the single points, so the guest may fall straight back."]}}, {"hop": 4, "cell": 3, "between_sites_of": "Ta", "no_binding": "The guest's places with and without the vacancy are 1.2 Å apart, so the difference between two sites might count as binding.", "barrier_eV": {"r²SCAN": 1.24, "PBEsol": 1.25, "RPBE": 1.12}, "end_over_start_eV": {"r²SCAN": 0.79, "PBEsol": 0.76, "RPBE": 0.7}, "substitution_energy_eV": {"r²SCAN": 1.54, "PBEsol": 1.67, "RPBE": 1.37}, "barrier_of_the_host's_own_atom_eV": {"r²SCAN": 1.68, "PBEsol": 1.61, "RPBE": 1.57}, "log10_of_the_hop's_rate_per_s": {"100 °C": {"r²SCAN": -3.8, "PBEsol": -4.0, "RPBE": -2.2, "spread": 1.8}, "400 °C": {"r²SCAN": 3.9, "PBEsol": 3.8, "RPBE": 4.8, "spread": 1.0}}, "in_r²SCAN": {"with_no_vacancy": {"distance_from_the_site_Å": 0.5, "neighbours": {"N": {"count": 2, "shortest_Å": 2.04, "mean_Å": 2.12}, "Si": {"count": 1, "shortest_Å": 2.34, "mean_Å": 2.34}, "Ta": {"count": 7, "shortest_Å": 2.81, "mean_Å": 3.04}}, "charge_e": 0.08, "volume_Å³": 13.1, "moment_μB": 0.0}, "at_the_start": {"neighbours": {"N": {"count": 1, "shortest_Å": 1.97, "mean_Å": 1.97}, "Si": {"count": 3, "shortest_Å": 2.46, "mean_Å": 2.47}, "Ta": {"count": 5, "shortest_Å": 2.81, "mean_Å": 2.97}}, "charge_e": -0.01, "volume_Å³": 14.1, "moment_μB": 0.0, "atoms_near": "N 0.89 1.06 -1.40; Si -0.66 -2.00 1.27; Si -2.35 -0.56 0.51; Si -1.73 0.14 -1.75; Ta -0.77 -2.40 -1.24; Ta 1.88 -1.74 1.15; Ta -0.44 2.53 -1.53; Ta 2.75 0.48 -1.09; Si 1.26 0.36 2.72; Si 1.67 -2.03 -1.77; Ta 0.46 -0.03 -3.19; N 1.64 2.82 0.93"}, "at_the_top": {"neighbours": {"Si": {"count": 2, "shortest_Å": 2.32, "mean_Å": 2.4}, "Ta": {"count": 3, "shortest_Å": 2.81, "mean_Å": 2.99}}, "charge_e": 0.06, "volume_Å³": 15.1, "moment_μB": 0.0, "atoms_near": "Si -1.28 -1.93 -0.08; Si -0.55 -1.02 -2.20; N -0.45 1.55 1.98; N 0.29 2.59 -0.71; Ta 0.75 1.40 -2.31; Ta -0.47 -0.29 2.76; N 1.95 -0.13 -2.03; Si -2.70 1.76 -0.14; N 2.77 1.68 0.27; Si 2.42 -0.79 2.11; Ta 1.83 1.77 2.20; Si 0.44 -3.27 0.64; Ta -0.65 3.30 1.01"}, "moving_most_across_the_top": "the guest", "at_the_end": {"neighbours": {"Si": {"count": 3, "shortest_Å": 2.28, "mean_Å": 2.39}, "Ta": {"count": 4, "shortest_Å": 2.8, "mean_Å": 2.87}}, "charge_e": -0.25, "volume_Å³": 15.4, "moment_μB": 0.0}, "jump_Å": 2.63, "neighbours_left_behind": 6, "other_atoms_that_moved_over_1_Å": [], "band": [[0.0, 0.0], [0.3, 0.07], [0.6, 0.24], [1.0, 0.64], [1.4, 1.07], [1.7, 1.27], [2.1, 1.05], [2.5, 0.74], [2.6, 0.72], [2.6, 0.74]], "band's_warnings": ["neb_end_point"], "moved_with_spin": false, "rise_in_the_cell's_pressure_from_start_to_top_GPa": 0.11, "estimated_change_at_a_relaxed_volume_eV": {"barrier": 0.0}}}], "run_times": ["r²SCAN relaxations and elastic bands in our DFT code, for a hop into a vacancy, 8 runs (109 atoms): 27 to 57 s each on one H200.", "searches for lower electronic states, and single points in r²SCAN, PBEsol and RPBE, in our DFT code, 15 runs (109 to 110 atoms): 38 to 133 s each on one H200.", "a search for paths on the learned potential PET-MAD-S 1.6, 4 runs (109 atoms): 51 to 437 s each on 4 vCPUs (AMD EPYC, Intel Xeon).", "r²SCAN relaxations in our DFT code, of a guest on the host's site, 4 runs (110 atoms): 168 to 217 s each on 8 vCPUs (AMD EPYC).", "r²SCAN relaxation of an element's crystal in our DFT code, 2 runs (1 atoms): 9 to 11 s each on 8 vCPUs (AMD EPYC).", "PBEsol relaxation of an element's crystal in our DFT code, 2 runs (1 atoms): 7 to 8 s each on 8 vCPUs (AMD EPYC).", "RPBE relaxation of an element's crystal in our DFT code, 2 runs (1 atoms): 8 to 9 s each on 8 vCPUs (AMD EPYC)."]}